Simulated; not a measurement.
{"material": "monolayer WS₂ on ZrN(100)", "family": "contacts to monolayer semiconductors", "design": {"channel": "WS2", "contact": "ZrN", "face": null}, "system": "monolayer WS₂ on ZrN(100)", "channel": "WS₂", "contact": "ZrN", "contact_structure": "rock salt", "contact_face": "(100)", "method": "One unstrained sheet on a slab of the contact, relaxed in r²SCAN+rVV10 by our DFT code, with 0.1 eV of Gaussian smearing, from a structure that the learned potential PET-MAD had chosen and relaxed. The free sheet's HSE06 band edges, with spin–orbit shifts from r²SCAN in VASP, are placed by the electrostatic potential at the sheet's innermost atoms. The values are the cells' weighted mean.", "check_against_measurements": {"summary": "Against published spectra of 18 monolayers on clean conductors (such as those of Bruix et al.), hole barriers were 0.20 eV off (root mean square, and 0.64 at worst), and the change from one channel to another 0.13 eV off, while three monolayer transistors' electron barriers (Xing et al. and Liu et al.) were 0.16 to 0.63 eV under the calculated ones. The change from one contact to another is much less sure: in those spectra it was 0.23 eV off, no better than predicting no change (0.20), and in devices, mostly of thicker flakes that were calculated as one sheet, it was 0.34 eV off against 0.42, a gain that rests on one laboratory's series, with only 5 of 14 large calculated changes measured at half their size or more. One more measured contact gave no result, as its relaxation didn't settle. A later comparison, with one spectrum each of MoSSe, WSSe, PtTe₂, phosphorene, arsenene and PbI₂ (such as that of Sakano et al.), was worse: their hole barriers were 0.38 eV off (0.73 for phosphorene), and a change of channel 0.41 eV, against 0.73 for predicting none. Beyond those, only the dichalcogenides of Mo and W, PtSe₂, InSe and GaSe were compared. The other properties, the metallic compounds and most of the other contacts weren't.", "properties": {"electron barrier": {"bar": "missed, with an error of 0.23 eV in a change of contact in spectra, against 0.20 for predicting no change, though it met the bar in devices and, over all the spectra, for a change of channel", "least_change_taken_as_resolved": "0.45 eV"}, "hole barrier": {"bar": "missed, with an error of 0.23 eV in a change of contact in spectra, against 0.20 for predicting no change, though it met the bar in devices and, over all the spectra, for a change of channel", "least_change_taken_as_resolved": "0.45 eV"}}, "failed": {"a barrier's change between two contacts, against spectra": "an error in a change of 0.23 eV, against a bar of 0.40 and 0.20 for predicting no change, though it beat that against devices"}}, "limits": "This is an ideal, clean and static contact to an undoped sheet, unlike a metal that is evaporated straight onto one. The free sheet's edges are moved rigidly, which leaves out the contact's screening of the gap and the mixing of their states. Barriers read from transistors can be far lower. Only pure Fe, Co and Ni have spin, and no charge density wave is looked for. The sheet can shift one thin slab's work function by up to about 0.3 eV.", "caution": "Some of these results are doubtful; see the notes after them.", "definitions": "The electron barrier is the sheet's conduction edge less the Fermi level, and the hole barrier the Fermi level less its valence edge. The spacing is between the two facing planes of atoms. The work of separation parts the two without letting either relax.", "free_sheet": {"structure": "2H", "lattice_A": [3.17, 3.17], "ionisation_energy_eV": 5.89, "electron_affinity_eV": 3.823}, "values": {"electron_barrier_eV": 0.214, "hole_barrier_eV": 1.853, "work_function_of_slab_underside_eV": 2.195, "vacuum_level_change_on_adding_sheet_eV": 1.895, "rigid_work_of_separation_J_per_m2": 1.029, "spacing_between_outer_planes_A": 2.896}, "cells": [{"contact_thickness": "4 planes", "contact_strains": [0.0178, -0.0207], "area_A2": 52.2, "weight": 0.5, "values": {"electron_barrier_eV": 0.231, "hole_barrier_eV": 1.835, "work_function_of_slab_underside_eV": 2.163, "vacuum_level_change_on_adding_sheet_eV": 1.951, "rigid_work_of_separation_J_per_m2": 1.063, "spacing_between_outer_planes_A": 2.886}, "largest_force_eV_per_A": 0.039, "structure_from_learned_potential": {"cell_A": [[3.17, 0.0, 0.0], [0.0, 16.469, 0.0], [0.0, 0.0, 27.188]], "symbols": ["W", "S", "S", "W", "S", "S", "W", "S", "S", "W", "S", "S", "W", "S", "S", "W", "S", "S", "Zr", "Zr", "Zr", "Zr", "Zr", "N", "N", "N", "N", "N", "Zr", "Zr", "Zr", "Zr", "Zr", "N", "N", "N", "N", "N", "Zr", "Zr", "Zr", "Zr", "Zr", "N", "N", "N", "N", "N", "Zr", "Zr", "Zr", "Zr", "Zr", "N", "N", "N", "N", "N"], "positions_A": [[3.588, 16.285, 18.601], [3.582, 18.102, 20.188], [3.572, 18.107, 17.048], [5.166, 19.004, 18.609], [5.176, 20.904, 20.091], [5.19, 20.752, 16.977], [3.593, 21.747, 18.478], [3.581, 23.643, 19.944], [3.563, 23.494, 16.799], [5.165, 24.486, 18.333], [5.179, 26.335, 19.881], [5.199, 26.323, 16.768], [3.597, 27.265, 18.328], [3.578, 29.028, 19.967], [3.561, 29.17, 16.825], [5.159, 30.008, 18.445], [5.171, 31.763, 20.119], [5.183, 31.919, 17.007], [0.026, 13.162, 13.929], [-0.028, 9.879, 13.912], [0.025, 6.6, 13.93], [-0.011, 3.298, 13.914], [-0.006, -0.006, 13.915], [1.587, 14.806, 13.942], [1.59, 11.523, 13.919], [1.588, 8.24, 13.919], [1.584, 4.956, 13.933], [1.592, 1.648, 13.951], [1.585, 14.822, 11.633], [1.585, 11.529, 11.633], [1.585, 8.235, 11.633], [1.585, 4.941, 11.633], [1.585, 1.647, 11.633], [0.0, 0.0, 11.743], [0.0, 13.176, 11.743], [0.0, 9.882, 11.743], [0.0, 6.588, 11.743], [0.0, 3.294, 11.743], [0.0, 0.0, 9.402], [0.0, 13.176, 9.402], [0.0, 9.882, 9.402], [0.0, 6.588, 9.402], [0.0, 3.294, 9.402], [1.585, 1.647, 9.328], [1.585, 14.822, 9.328], [1.585, 11.529, 9.328], [1.585, 8.235, 9.328], [1.585, 4.941, 9.328], [1.585, 1.647, 7.194], [1.585, 14.822, 7.194], [1.585, 11.529, 7.194], [1.585, 8.235, 7.194], [1.585, 4.941, 7.194], [0.0, 3.294, 7.0], [0.0, 0.0, 7.0], [0.0, 13.176, 7.0], [0.0, 9.882, 7.0], [0.0, 6.588, 7.0]]}, "structure_after_dft": {"cell_A": [[3.17, 0.0, 0.0], [0.0, 16.469, 0.0], [0.0, 0.0, 27.188]], "symbols": ["W", "S", "S", "W", "S", "S", "W", "S", "S", "W", "S", "S", "W", "S", "S", "W", "S", "S", "Zr", "Zr", "Zr", "Zr", "Zr", "N", "N", "N", "N", "N", "Zr", "Zr", "Zr", "Zr", "Zr", "N", "N", "N", "N", "N", "Zr", "Zr", "Zr", "Zr", "Zr", "N", "N", "N", "N", "N", "Zr", "Zr", "Zr", "Zr", "Zr", "N", "N", "N", "N", "N"], "positions_A": [[3.947, 16.314, 18.542], [3.921, 18.124, 20.132], [3.909, 18.128, 16.979], [5.504, 19.019, 18.55], [5.527, 20.919, 20.025], [5.545, 20.757, 16.886], [3.94, 21.769, 18.41], [3.902, 23.654, 19.893], [3.879, 23.506, 16.733], [5.481, 24.47, 18.285], [5.547, 26.353, 19.804], [5.568, 26.347, 16.718], [3.966, 27.334, 18.274], [3.918, 29.068, 19.93], [3.896, 29.21, 16.748], [5.498, 30.026, 18.392], [5.531, 31.785, 20.056], [5.548, 31.946, 16.928], [0.038, 13.163, 13.96], [-0.037, 9.882, 13.957], [0.038, 6.601, 13.959], [-0.017, 3.306, 13.956], [-0.024, -0.012, 13.95], [1.58, 14.814, 13.941], [1.586, 11.519, 13.929], [1.59, 8.243, 13.929], [1.579, 4.949, 13.935], [1.589, 1.644, 13.948], [1.585, 14.822, 11.659], [1.585, 11.529, 11.659], [1.585, 8.235, 11.659], [1.585, 4.941, 11.659], [1.585, 1.647, 11.659], [0.0, 0.0, 11.787], [0.0, 13.176, 11.787], [0.0, 9.882, 11.787], [0.0, 6.588, 11.787], [0.0, 3.294, 11.787], [0.0, 0.0, 9.463], [0.0, 13.176, 9.463], [0.0, 9.882, 9.463], [0.0, 6.588, 9.463], [0.0, 3.294, 9.463], [1.585, 1.647, 9.351], [1.585, 14.822, 9.351], [1.585, 11.529, 9.351], [1.585, 8.235, 9.351], [1.585, 4.941, 9.351], [1.585, 1.647, 7.235], [1.585, 14.822, 7.235], [1.585, 11.529, 7.235], [1.585, 8.235, 7.235], [1.585, 4.941, 7.235], [0.0, 3.294, 7.091], [0.0, 0.0, 7.091], [0.0, 13.176, 7.091], [0.0, 9.882, 7.091], [0.0, 6.588, 7.091]]}}, {"contact_thickness": "5 planes", "contact_strains": [0.0178, -0.0207], "area_A2": 52.2, "weight": 0.5, "values": {"electron_barrier_eV": 0.196, "hole_barrier_eV": 1.87, "work_function_of_slab_underside_eV": 2.226, "vacuum_level_change_on_adding_sheet_eV": 1.839, "rigid_work_of_separation_J_per_m2": 0.995, "spacing_between_outer_planes_A": 2.907}, "largest_force_eV_per_A": 0.026, "structure_from_learned_potential": {"cell_A": [[3.17, 0.0, 0.0], [0.0, 16.469, 0.0], [0.0, 0.0, 29.505]], "symbols": ["W", "S", "S", "W", "S", "S", "W", "S", "S", "W", "S", "S", "W", "S", "S", "W", "S", "S", "Zr", "Zr", "Zr", "Zr", "Zr", "N", "N", "N", "N", "N", "Zr", "Zr", "Zr", "Zr", "Zr", "N", "N", "N", "N", "N", "Zr", "Zr", "Zr", "Zr", "Zr", "N", "N", "N", "N", "N", "Zr", "Zr", "Zr", "Zr", "Zr", "N", "N", "N", "N", "N", "Zr", "Zr", "Zr", "Zr", "Zr", "N", "N", "N", "N", "N"], "positions_A": [[1.896, 10.238, 20.754], [1.907, 11.99, 22.432], [1.917, 12.152, 19.324], [3.494, 12.986, 20.918], [3.491, 14.802, 22.505], [3.483, 14.807, 19.363], [1.906, 15.703, 20.925], [1.913, 17.606, 22.405], [1.924, 17.45, 19.295], [3.499, 18.448, 20.791], [3.488, 20.346, 22.254], [3.472, 20.192, 19.106], [1.901, 21.185, 20.64], [1.912, 23.036, 22.185], [1.93, 23.022, 19.077], [3.499, 23.968, 20.634], [3.484, 25.725, 22.276], [3.469, 25.874, 19.13], [-0.004, 13.169, 16.218], [0.022, 9.868, 16.237], [-0.023, 6.585, 16.213], [0.02, 3.307, 16.238], [-0.009, 0.004, 16.217], [1.59, 14.824, 16.267], [1.588, 11.51, 16.256], [1.59, 8.229, 16.234], [1.588, 4.945, 16.232], [1.584, 1.664, 16.25], [1.585, 14.822, 13.959], [1.585, 11.529, 13.959], [1.585, 8.235, 13.959], [1.585, 4.941, 13.959], [1.585, 1.647, 13.959], [0.0, 0.0, 14.018], [0.0, 13.176, 14.018], [0.0, 9.882, 14.018], [0.0, 6.588, 14.018], [0.0, 3.294, 14.018], [0.0, 0.0, 11.672], [0.0, 13.176, 11.672], [0.0, 9.882, 11.672], [0.0, 6.588, 11.672], [0.0, 3.294, 11.672], [1.585, 1.647, 11.675], [1.585, 14.822, 11.675], [1.585, 11.529, 11.675], [1.585, 8.235, 11.675], [1.585, 4.941, 11.675], [1.585, 1.647, 9.396], [1.585, 14.822, 9.396], [1.585, 11.529, 9.396], [1.585, 8.235, 9.396], [1.585, 4.941, 9.396], [0.0, 3.294, 9.359], [0.0, 0.0, 9.359], [0.0, 13.176, 9.359], [0.0, 9.882, 9.359], [0.0, 6.588, 9.359], [0.0, 3.294, 7.2], [0.0, 0.0, 7.2], [0.0, 13.176, 7.2], [0.0, 9.882, 7.2], [0.0, 6.588, 7.2], [1.585, 4.941, 7.0], [1.585, 1.647, 7.0], [1.585, 14.822, 7.0], [1.585, 11.529, 7.0], [1.585, 8.235, 7.0]]}, "structure_after_dft": {"cell_A": [[3.17, 0.0, 0.0], [0.0, 16.469, 0.0], [0.0, 0.0, 29.505]], "symbols": ["W", "S", "S", "W", "S", "S", "W", "S", "S", "W", "S", "S", "W", "S", "S", "W", "S", "S", "Zr", "Zr", "Zr", "Zr", "Zr", "N", "N", "N", "N", "N", "Zr", "Zr", "Zr", "Zr", "Zr", "N", "N", "N", "N", "N", "Zr", "Zr", "Zr", "Zr", "Zr", "N", "N", "N", "N", "N", "Zr", "Zr", "Zr", "Zr", "Zr", "N", "N", "N", "N", "N", "Zr", "Zr", "Zr", "Zr", "Zr", "N", "N", "N", "N", "N"], "positions_A": [[2.328, 10.258, 20.707], [2.359, 12.008, 22.381], [2.373, 12.182, 19.258], [3.946, 13.011, 20.871], [3.925, 14.819, 22.465], [3.916, 14.828, 19.319], [2.339, 15.717, 20.885], [2.356, 17.623, 22.351], [2.373, 17.453, 19.221], [3.939, 18.468, 20.733], [3.905, 20.361, 22.201], [3.881, 20.196, 19.049], [2.316, 21.174, 20.59], [2.379, 23.052, 22.11], [2.403, 23.045, 19.022], [3.968, 24.025, 20.577], [3.919, 25.758, 22.236], [3.897, 25.911, 19.068], [-0.023, 13.167, 16.227], [0.045, 9.872, 16.238], [-0.046, 6.589, 16.238], [0.044, 3.306, 16.238], [-0.017, 0.01, 16.23], [1.585, 14.823, 16.275], [1.583, 11.518, 16.269], [1.587, 8.224, 16.257], [1.588, 4.946, 16.256], [1.584, 1.656, 16.262], [1.585, 14.822, 13.991], [1.585, 11.529, 13.991], [1.585, 8.235, 13.991], [1.585, 4.941, 13.991], [1.585, 1.647, 13.991], [0.0, 0.0, 14.016], [0.0, 13.176, 14.016], [0.0, 9.882, 14.016], [0.0, 6.588, 14.016], [0.0, 3.294, 14.016], [0.0, 0.0, 11.701], [0.0, 13.176, 11.701], [0.0, 9.882, 11.701], [0.0, 6.588, 11.701], [0.0, 3.294, 11.701], [1.585, 1.647, 11.705], [1.585, 14.822, 11.705], [1.585, 11.529, 11.705], [1.585, 8.235, 11.705], [1.585, 4.941, 11.705], [1.585, 1.647, 9.424], [1.585, 14.822, 9.424], [1.585, 11.529, 9.424], [1.585, 8.235, 9.424], [1.585, 4.941, 9.424], [0.0, 3.294, 9.415], [0.0, 0.0, 9.415], [0.0, 13.176, 9.415], [0.0, 9.882, 9.415], [0.0, 6.588, 9.415], [0.0, 3.294, 7.242], [0.0, 0.0, 7.242], [0.0, 13.176, 7.242], [0.0, 9.882, 7.242], [0.0, 6.588, 7.242], [1.585, 4.941, 7.072], [1.585, 1.647, 7.072], [1.585, 14.822, 7.072], [1.585, 11.529, 7.072], [1.585, 8.235, 7.072]]}}], "notes_on_the_results": {"notes": ["in the slab's own method the sheet's conduction edge lies at +0.06 eV from the Fermi level, so with 0.1 eV of smearing electrons enter that band and hold the Fermi level there; the electron barrier uses HSE06's edge with its spin–orbit shift, which lies at +0.15 eV from that one", "the sheet is chemically bound, by over 1 J/m², so mixed states may lie in its gap, and the barriers only say where the free sheet's edges would lie"]}, "run_times": ["starting structure from the learned potential PET-MAD, 2 runs (58 to 68 atoms): 46 to 54 s each on 16 vCPUs (AMD EPYC).", "r²SCAN+rVV10 relaxation in our DFT code, 2 runs (58 to 68 atoms): 293 to 505 s each on 16 vCPUs (AMD EPYC).", "r²SCAN+rVV10 single point in our DFT code (58 atoms): 82 s on 16 vCPUs (AMD EPYC).", "r²SCAN+rVV10 single points on the whole and its two parts in our DFT code, 2 runs (58 to 68 atoms): 122 to 145 s each on 16 vCPUs (AMD EPYC).", "r²SCAN+rVV10 single point in our DFT code (68 atoms): 61 s on 60 vCPUs (AMD EPYC)."]}